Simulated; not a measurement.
{"formula": "Tl4PbTe3", "space_group": "I4/mcm", "property": "an insulator's quasiparticle gap, as photoemission measures it", "method": {"name": "G₀W₀, starting from the crystal as relaxed in r²SCAN+rVV10", "program": "dft", "settings": {"start": "PBE"}, "in_general": "One step of many-body perturbation theory corrects a starting functional's band edges for screened exchange and correlation. Excitons, phonons and spin–orbit coupling, which usually lower absorption edges, are left out. Started from r²SCAN it averaged 0.1 eV above 24 simple solids' measured gaps, and started from HSE06 0.3, scattering by 0.2. From r²SCAN, shallow filled d levels left gaps too narrow, by 1.4 eV in CuCl and 0.5 in ZnO, probably partly because our basis is incomplete. The DFT code calculates the quasiparticle levels. Our own scripts extrapolate them in plane waves and k-points, interpolate the corrections onto the crystal's denser bands, and for heavy atoms may estimate spin–orbit coupling from its effect in r²SCAN."}, "structure": {"cell": {"a": 8.87, "c": 13.137}, "sites": [["Tl", "16l", 0.146, 0.646, 0.1605], ["Pb", "4c", 0, 0, 0], ["Te", "4a", 0, 0, 0.25], ["Te", "8h", 0.3356, 0.8356, 0]], "relaxed_in": "r²SCAN+rVV10", "starting_structure": "a measured one from the Crystallography Open Database"}, "values": {"band_gap_by_G₀W₀_from_PBE_in_eV": null, "least_direct_gap_by_G₀W₀_from_PBE_in_eV": null, "excess_of_the_least_direct_gap_over_the_band_gap_by_G₀W₀_from_PBE_in_eV": null}, "notes_on_the_results": {"notes": ["G₀W₀ from PBE: no result, since PBE leaves this crystal with no gap, or one under 0.1 eV, and so would screen it as a metal. It counts as no value, but on 16 k-points and with nothing extrapolated, the start's gap was 0.07 eV, and G₀W₀'s was 0.30."]}, "run_times": {"this_calculation": ["G₀W₀@PBE quasiparticle energies with their ground state (16 atoms, 16 k-points, 1,287 bands, 100 eV screening cutoff): 5.8 min on 16 vCPUs (AMD EPYC)."]}}